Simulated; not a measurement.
{"formula": "ZrNi2Si2", "space_group": "I4/mmm", "property": "pair of antisites", "of": {"defect": "Ni and Si on each other's sites", "charge": 0}, "method": {"name": "r²SCAN supercell, relaxed in a fixed cell", "program": "dft", "known_error": "It wasn't checked against measurement; in our tests larger cells changed it by up to 0.52 eV, and may change it by more where the two atoms aren't neighbours or leave their sites."}, "notes": ["Two nearby atoms of unlike elements, from among Ni, Si and Zr, were exchanged in a supercell of 60 atoms that repeats every 9.6 Å, and all atoms were relaxed in the fixed cell."], "values": {"energy_to_exchange_two_nearby_atoms_eV": 2.13}, "structure": {"cell": {"a": 3.752, "c": 9.636}, "sites": [["Zr", "2a", 0, 0, 0], ["Ni", "4d", 0, 0.5, 0.25], ["Si", "4e", 0, 0, 0.3792]], "relaxed_in": "r²SCAN", "starting_structure": "a measured one from the Crystallography Open Database"}, "ground_state": {"method": "r²SCAN", "program": "dft", "energy_above_hull_meV_per_atom": 0, "magnetic_order": "none"}, "notes_on_the_results": {"notes": ["The cheapest pair is Ni–Si (2.25 Å), whose exchange takes 2.13 eV.", "The mean distance to the atoms that were nearest to each site goes from 2.25 to 2.36 Å with Si on Ni's site (3 Si and 1 Ni, which end at 2.19 to 2.43 Å) and from 2.27 to 2.29 Å with Ni on Si's site (2 Si and 3 Ni, which end at 2.12 to 2.39 Å).", "A learned potential (PET-OMat) gave DFT its first guess, and found no other low minimum by pushing the atoms around this pair, leaving aside any in which it goes back. Further pairs were relaxed only with that potential, which puts Si–Zr (2.90 Å) and Ni–Zr (3.05 Å) higher, though it can misrank them."]}, "run_times": {"this_property": ["The learned potential PET-OMat, relaxations of a supercell with an antisite pair (60 atoms, 3 defect positions): 27 s on 16 vCPUs (AMD EPYC).", "r²SCAN relaxation in a fixed cell, 2 runs (60 atoms, 3×3×3 k-mesh, 4 steps): 57 to 63 s each on 16 vCPUs (AMD EPYC).", "r²SCAN single point, 4 runs: from 20 s (5 atoms, 2,160 k-points) to 4.6 min (60 atoms, 180 k-points) on 16 vCPUs (AMD EPYC), summing to 9.0 min.", "r²SCAN single point (5 atoms, 324 k-points): 7 s on 4 vCPUs (AMD EPYC).", "Together these used 3.1 vCPU-hours.", "Its runs, timed or not, include those on the perfect crystal."]}}